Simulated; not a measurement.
{"title": "Later ligand exchange, on amorphous SiO₂ with 4.1 OH per nm²: first GeCl₄ binds at O–H and loses Cl as HCl; and in this step the grafted group loses Cl as HCl to another O–H", "sort": "later ligand exchange", "process": "Steps of this sort occur in a precursor's half-cycle of atomic layer deposition. These molecules and this surface are one of many combinations that were calculated for comparison, and need not be a working process.", "equation": "O–H* + O–GeCl₃* → (O)₂GeCl₂* + HCl", "notation": "A star marks what is bound to the surface. The atoms before a grafted atom count the surface's hydrogens that its ligands have taken, and it may be bonded to more.", "surface": "amorphous SiO₂ with 4.1 OH per nm², carrying the product of O–H* + GeCl₄ → O–GeCl₃* + HCl. Its Ge atom is bonded to one O of the face's own", "molecules": ["GeCl₄, germanium tetrachloride", "HCl, hydrogen chloride"], "series": [{"series": "on amorphous SiO₂ with 4.1 OH per nm²: first MCl₄ binds at O–H and loses Cl as HCl; and in this step the grafted group loses Cl as HCl to another O–H", "what_changes": "the central atom M", "here": "Ge"}, {"series": "on amorphous SiO₂ with 4.1 OH per nm²: first GeL₄ binds at O–H and loses L as HL; and in this step the grafted group loses L as HL to another O–H", "what_changes": "the ligand L", "here": "Cl"}], "method": {"slab": "The slab was cut from a glass that the learned potential PET-MAD-S 1.6 quenched from the melt, and that r²SCAN+rVV10 relaxed to zero stress. Its lower part is held, and the cut bonds there are capped with H or OH. That potential chose which silanols to condense, and annealed the top, and r²SCAN+rVV10 then chose among several forms. This is one patch of 1.5 nm² of one glass, whose sites differ from each other and from other patches'. It has strained small rings, and hollows about 5 Å deep. The first exchange was kept to silanols with another Si's within 3.2 Å, so that a second is in reach. For this record DFT relaxed all but the 34 held atoms of the slab's 104 (GeSi₂₉H₁₁O₆₀Cl₃), in a periodic cell of 12.05 by 12.04 Å at 91° (1.45 nm²) that is 25 Å high.", "dft": "Plane-wave PAW DFT in our DFT code, with a cutoff of 540 eV (around which the plane waves fade out), the Γ point alone, Gaussian smearing of 0.01 eV and a dipole correction. Each gas is one molecule in a box, at the same cutoff. Structures were converged on r²SCAN+rVV10's own forces, to 0.03 eV/Å unless a doubt says otherwise, by our optimiser, in which a learned potential only chooses the next point. Each energy is then a single point with a search for lower electronic states, magnetic ones included. The values in HSE06-D3(BJ), rev-vdW-DF2, RPBE and ωB97M-V are such single points on r²SCAN+rVV10's structures, and not those methods' own minima or saddles. RPBE has no dispersion term, so can put a state that dispersion binds, as it does a large adsorbed molecule, far too high.", "search": "Paths were searched with the potential PET-MAD (PET-MAD-S 1.6, learned from r²SCAN without spin), with D3(BJ) added. From 15 choices of reacting atoms it relaxed 224 poses with the bonds half made, tried to climb from 32 of them to saddles, and drove the bonds from 20 other starts, and found 47 paths, repeats included. The choices were of these sorts: at an OH bonded to one Si, with that group's own hydrogen; at an OH bonded to one Si, whose proton is passed on by an OH bonded to one Si. A second learned potential made 172 further searches for saddles. The path that is given began as the second potential's proposal. 5 of the lowest paths were then tried in DFT. The record gives one that runs downhill from the gas if there is one, and otherwise the lowest, preferring those without side reactions. Each saddle has a negative curvature in DFT, and was followed down on both sides. A lower path, or another reaction altogether, may exist.", "clusters": "A value “on a cluster” is the slab's in ωB97M-V, plus the named method's less ωB97M-V's on H5Cl3GeO2Si, which is cut from each structure around the reacting atoms, with H on its 4 cut bonds. A gas is its own cluster. Those runs are our DFT code's, all-electron and scalar-relativistic, with the functionals in x2c-TZVPPall with added diffuse functions, and with no counterpoise correction. CCSD(T) is on restricted Hartree–Fock orbitals, with a frozen core and frozen natural orbitals, in x2c-TZVPPall, and MP2 adds the step to x2c-QZVPPall with diffuse functions, without extrapolating. Whatever the cluster leaves out, such as most of a molecule's binding by dispersion, stays the hybrid's. As a test of the cut, the change from r²SCAN+rVV10 to ωB97M-V in the barrier differs by 0.02 eV between cluster and slab, or 1% of that value.", "zero_point_terms": "They are harmonic, from the vibrations of 8 atoms at and around the reacting bonds, with all the others held. Each is for r²SCAN+rVV10's own states, and needn't suit a method whose value is between others.", "warnings": "The optimiser's points go through the program's interface for dynamics, which can warn of a trajectory's energy whenever the search jumps to an unrelated structure. A real change of electronic state at a given structure shows against its single point, and is then listed as a doubt."}, "known_errors": ["This sort of step missed our check against measurements. Against 4 measured apparent activation energies, of silanes with silica's OH and of water with Al–CH₃, with zero-point terms added, r²SCAN+rVV10 was off by 0.27 eV on average (31% of their mean size), and too low in 2. On the same structures the error was 0.26 eV (30%) in HSE06-D3(BJ), 0.28 eV (33%) in rev-vdW-DF2, 0.48 eV (56%) in RPBE. Of 5 differences over 0.3 eV between those cases, r²SCAN+rVV10 had the right sign in 3, and was off by 0.45 eV (55%) on average. One reference was measured in supercritical CO₂, and one is our slope through two measured rates. No barrier of a metal precursor, or on a nitride, was checked. As a rough test of energies, one molecule's ligand exchanges in r²SCAN+rVV10 released this share of a whole cycle's measured heat, which includes the film's condensation: 72% for Al₂O₃.", "In 97 random steps of this kind, searched with one potential, a second search with twice the tries found a path more than 0.1 eV lower, or one with no barrier, in 16, where barriers averaged 0.9 eV. Three slower ones hadn't ended, and neither search can find a mechanism that wasn't among its routes.", "On our structures, mostly of non-metals, VASP's single points repeated 133 of r²SCAN+rVV10's barriers to 0.008 eV on average (1% of their mean size), and 159 reaction energies to 0.012 eV (1%). A finer k-mesh moved such values by under 0.01 eV on average (under 1%), and by 0.17 eV at most.", "Energies are electronic ones, extrapolated to no smearing, with no zero-point, thermal or entropy terms and no spin–orbit coupling. They hold for this slab and coverage, and the slab's size wasn't varied for this case."], "doubts": ["Some of these results are doubtful; see the notes after them."], "reacting_bonds": {"site_and_mechanism": "at an OH bonded to one Si, with that group's own hydrogen", "bonds_to_form": ["H97–Cl103", "Ge101–O98"], "bonds_to_break": ["O98–H97", "Ge101–Cl103"]}, "outcome": "One saddle was found on the path.", "values": [{"quantity": "barrier", "definition": "The energy of the saddle less that of the surface before the step. The path itself starts 0.40 eV above the latter, and no barrier between those two was calculated.", "eV": {"r²SCAN+rVV10": 1.23, "CCSD(T) on a cluster": 1.45, "HSE06-D3(BJ)": 1.33, "rev-vdW-DF2": 1.2, "RPBE": 0.99, "ωB97M-V": 1.41}, "agreement": "The slab's 4 methods with dispersion span 0.21 eV, or 17% of r²SCAN+rVV10's value.", "zero_point_term_to_add_eV": {"r²SCAN+rVV10": -0.12}}, {"quantity": "reverse barrier", "definition": "The energy of the saddle less that of the path's end.", "eV": {"r²SCAN+rVV10": 0.81, "CCSD(T) on a cluster": 1.09, "HSE06-D3(BJ)": 0.9, "rev-vdW-DF2": 0.75, "RPBE": 0.74, "ωB97M-V": 0.98}, "agreement": "The slab's 4 methods with dispersion span 0.23 eV, or 28% of r²SCAN+rVV10's value.", "zero_point_term_to_add_eV": {"r²SCAN+rVV10": -0.04}}, {"quantity": "reaction energy", "definition": "The energy of the products apart less that of the surface before the step. It's negative where the step releases energy. The surface after was relaxed from this path's end, and may not be in its lowest form.", "eV": {"r²SCAN+rVV10": 0.71, "CCSD(T) on a cluster": 0.62, "HSE06-D3(BJ)": 0.75, "rev-vdW-DF2": 0.71, "RPBE": 0.22, "ωB97M-V": 0.7}, "agreement": "The slab's 4 methods with dispersion agree on the sign, and span 0.05 eV, or 7% of r²SCAN+rVV10's value. RPBE, without dispersion, has the same sign as r²SCAN+rVV10.", "zero_point_term_to_add_eV": {"r²SCAN+rVV10": -0.13}}, {"quantity": "reaction energy to the lowest product found", "definition": "The same equation's energy, to the lowest product of a separate search over sites and conformers, which a learned potential proposed and DFT relaxed. No path to that product was calculated. This case's series take this value. Its route or site, before it relaxed: at an OH bonded to one Si, with that group's own hydrogen. In it O98 is bonded to Si74 and Ge101; Ge101 is bonded to O98, O96, Cl104 and Cl103.", "eV": {"r²SCAN+rVV10": 0.58, "HSE06-D3(BJ)": 0.62, "rev-vdW-DF2": 0.58, "RPBE": 0.1, "ωB97M-V": 0.57}, "agreement": "The slab's 4 methods with dispersion agree on the sign, and span 0.05 eV, or 9% of r²SCAN+rVV10's value. RPBE, without dispersion, has the same sign as r²SCAN+rVV10."}, {"quantity": "reaction energy before anything leaves", "definition": "The energy of the path's end less that of the surface before the step.", "eV": {"r²SCAN+rVV10": 0.43, "CCSD(T) on a cluster": 0.36, "HSE06-D3(BJ)": 0.44, "rev-vdW-DF2": 0.45, "RPBE": 0.25, "ωB97M-V": 0.43}, "agreement": "The slab's 4 methods with dispersion agree on the sign, and span 0.02 eV, or 5% of r²SCAN+rVV10's value. RPBE, without dispersion, has the same sign as r²SCAN+rVV10.", "zero_point_term_to_add_eV": {"r²SCAN+rVV10": -0.08}}, {"quantity": "desorption energy of what leaves", "definition": "The energy of the products apart less that of the path's end. It includes the surface's relaxation afterwards, and no barrier to it was searched for.", "eV": {"r²SCAN+rVV10": 0.28, "CCSD(T) on a cluster": 0.26, "HSE06-D3(BJ)": 0.32, "rev-vdW-DF2": 0.26, "RPBE": -0.04, "ωB97M-V": 0.27}, "agreement": "The slab's 4 methods with dispersion agree on the sign, and span 0.06 eV, or 21% of r²SCAN+rVV10's value. RPBE, without dispersion, has the opposite sign to r²SCAN+rVV10.", "zero_point_term_to_add_eV": {"r²SCAN+rVV10": -0.05}}], "rate_constants": {"about": "log₁₀ of rates in s⁻¹ over one saddle at one site, by harmonic transition-state theory. Each takes its method's energies, and r²SCAN+rVV10's quantum vibrations of the atoms that the zero-point terms cover, with those under 50 cm⁻¹ raised to that. The spread is that of the methods with dispersion. It isn't the whole error, since tunnelling, other paths, anharmonic motion and the other atoms' entropy are left out. None is given where a barrier is too low for the theory, or from a molecule that the method binds by under 3kT. They haven't been checked against measurements, and aren't rates of growth or etching.", "tables": [{"of": "From the surface before the step over the saddle.", "rates": [{"celsius": 100, "log10_per_second": {"r²SCAN+rVV10": -2.8, "CCSD(T) on a cluster": -5.7, "HSE06-D3(BJ)": -4.1, "rev-vdW-DF2": -2.4, "RPBE": 0.5, "ωB97M-V": -5.2}, "spread_in_decades": 3.3}, {"celsius": 200, "log10_per_second": {"r²SCAN+rVV10": 0.4, "CCSD(T) on a cluster": -1.9, "HSE06-D3(BJ)": -0.7, "rev-vdW-DF2": 0.7, "RPBE": 3.0, "ωB97M-V": -1.5}, "spread_in_decades": 2.6}, {"celsius": 300, "log10_per_second": {"r²SCAN+rVV10": 2.4, "CCSD(T) on a cluster": 0.5, "HSE06-D3(BJ)": 1.6, "rev-vdW-DF2": 2.7, "RPBE": 4.6, "ωB97M-V": 0.9}, "spread_in_decades": 2.2}, {"celsius": 400, "log10_per_second": {"r²SCAN+rVV10": 3.9, "CCSD(T) on a cluster": 2.3, "HSE06-D3(BJ)": 3.2, "rev-vdW-DF2": 4.1, "RPBE": 5.7, "ωB97M-V": 2.6}, "spread_in_decades": 1.8}]}, {"of": "Backwards from the path's end over the saddle. The molecule can desorb instead, so this doesn't rank gases by how readily they react.", "rates": [{"celsius": 100, "log10_per_second": {"r²SCAN+rVV10": 1.4, "CCSD(T) on a cluster": -2.5, "HSE06-D3(BJ)": 0.2, "rev-vdW-DF2": 2.1, "RPBE": null, "ωB97M-V": -1.0}, "spread_in_decades": 4.6}, {"celsius": 200, "log10_per_second": {"r²SCAN+rVV10": 3.5, "CCSD(T) on a cluster": 0.5, "HSE06-D3(BJ)": 2.6, "rev-vdW-DF2": 4.1, "RPBE": null, "ωB97M-V": 1.7}, "spread_in_decades": 3.6}, {"celsius": 300, "log10_per_second": {"r²SCAN+rVV10": 4.9, "CCSD(T) on a cluster": 2.4, "HSE06-D3(BJ)": 4.2, "rev-vdW-DF2": 5.4, "RPBE": null, "ωB97M-V": 3.4}, "spread_in_decades": 3.0}, {"celsius": 400, "log10_per_second": {"r²SCAN+rVV10": 5.9, "CCSD(T) on a cluster": 3.8, "HSE06-D3(BJ)": 5.3, "rev-vdW-DF2": 6.3, "RPBE": null, "ωB97M-V": 4.6}, "spread_in_decades": 2.5}]}]}, "states": {"about": "All of these are r²SCAN+rVV10's, unless a key names another method. An atom's number is its place in the cell, and a bonded neighbour is any atom within about 1.3 times the sum of the covalent radii, which at a saddle can be a mere contact. Energies count from the surface before the step, with any arriving gas far away. An imaginary wavenumber is from DFT's curvature along a direction that the optimiser's model gave, so its size is a lower limit. Stiff vibrations are the harmonic ones above 1300 cm⁻¹, of the atoms around the reacting bonds alone. A slab's gap and edges are those of the whole thin slab at its k-points, surface states and underside included, so they aren't the material's own. Where a molecule has no bound empty level, its LUMO is a state of its box. The dipole is the whole cell's, and is positive where its positive end is on top.", "in_order": [{"state": "the surface before the step", "is": "a minimum", "energy_eV": 0.0, "lengths_Å": {"H97–Cl103": 3.2, "Ge101–O98": 3.49, "O98–H97": 0.97, "Ge101–Cl103": 2.11}, "stiff_vibrations_per_cm": [3665], "bonded_neighbours_Å": {"H97": "O98 0.97", "O98": "H97 0.97, Si74 1.60", "Ge101": "O96 1.75, Cl103 2.11, Cl104 2.11, Cl102 2.11", "Cl103": "Ge101 2.11"}, "bader_charges_e": {"H97": 0.64, "O98": -1.48, "Ge101": 2.12, "Cl103": -0.49}, "gap_eV": {"r²SCAN+rVV10": 5.21, "HSE06-D3(BJ)": 6.53}, "band_edges_from_the_vacuum_eV": {"r²SCAN+rVV10": {"highest_filled": -8.28, "lowest_empty": -3.06}, "HSE06-D3(BJ)": {"highest_filled": -9.2, "lowest_empty": -2.67}}, "dipole_e_Å": -0.45}, {"state": "the path's start", "is": "a minimum", "energy_eV": 0.4, "lengths_Å": {"H97–Cl103": 3.3, "Ge101–O98": 2.63, "O98–H97": 0.96, "Ge101–Cl103": 2.13}}, {"state": "the saddle", "is": "a saddle", "energy_eV": 1.23, "lengths_Å": {"H97–Cl103": 1.58, "Ge101–O98": 1.85, "O98–H97": 1.18, "Ge101–Cl103": 2.65}, "angles_deg": {"O98–H97–Cl103": 144, "Ge101–Cl103–H97": 56, "H97–O98–Ge101": 91, "Cl103–Ge101–O98": 69}, "imaginary_wavenumber_per_cm": 464, "stiff_vibrations_per_cm": [1533], "bonded_neighbours_Å": {"H97": "O98 1.18, Cl103 1.58", "O98": "H97 1.18, Si74 1.67, Ge101 1.85", "Ge101": "O96 1.76, O98 1.85, Cl102 2.11, Cl104 2.14, Cl103 2.65", "Cl103": "H97 1.58, Ge101 2.65"}, "bader_charges_e": {"H97": 0.56, "O98": -1.41, "Ge101": 2.23, "Cl103": -0.58}, "gap_eV": {"r²SCAN+rVV10": 4.17, "HSE06-D3(BJ)": 5.21}, "dipole_e_Å": -0.5}, {"state": "the path's end", "is": "a minimum", "energy_eV": 0.43, "lengths_Å": {"H97–Cl103": 1.29, "Ge101–O98": 1.73, "O98–H97": 3.04, "Ge101–Cl103": 4.25}, "stiff_vibrations_per_cm": [2752], "bonded_neighbours_Å": {"H97": "Cl103 1.29", "O98": "Si74 1.62, Ge101 1.73", "Ge101": "O98 1.73, O96 1.74, Cl102 2.10, Cl104 2.13", "Cl103": "H97 1.29"}, "bader_charges_e": {"H97": 0.35, "O98": -1.46, "Ge101": 2.29, "Cl103": -0.37}, "gap_eV": {"r²SCAN+rVV10": 5.23, "HSE06-D3(BJ)": 6.29}, "dipole_e_Å": -0.39}, {"state": "the surface after the step", "is": "a minimum", "lengths_Å": {"Ge101–O98": 1.72}, "bonded_neighbours_Å": {"O98": "Si74 1.62, Ge101 1.72", "Ge101": "O98 1.72, O96 1.75, Cl102 2.10, Cl104 2.13"}, "bader_charges_e": {"O98": -1.46, "Ge101": 2.29}, "gap_eV": {"r²SCAN+rVV10": 5.43, "HSE06-D3(BJ)": 6.7}, "band_edges_from_the_vacuum_eV": {"r²SCAN+rVV10": {"highest_filled": -8.21, "lowest_empty": -2.78}, "HSE06-D3(BJ)": {"highest_filled": -9.12, "lowest_empty": -2.42}}, "dipole_e_Å": -0.41}, {"state": "the leaving gas", "is": "a molecule of HCl", "lengths_Å": {"H97–Cl103": 1.28}, "stiff_vibrations_per_cm": [2972], "bonded_neighbours_Å": {"H97": "Cl103 1.28", "Cl103": "H97 1.28"}, "bader_charges_e": {"H97": 0.29, "Cl103": -0.29}, "homo_lumo_gap_eV": {"r²SCAN+rVV10": 7.78, "HSE06-D3(BJ)": 8.29}}]}, "structures": {"about": "Positions in Å of the reacting groups and the atoms that hold them, with the vacuum along +z. The slab is periodic in its plane, so two bonded atoms may be printed a cell apart. The minima and saddles are r²SCAN+rVV10's.", "the path's start": "Si74 7.34 1.88 14.82; O96 8.23 5.04 15.56; H97 6.54 2.32 16.82; O98 7.07 2.78 16.16; Ge101 8.34 4.78 17.28; Cl102 9.39 6.48 18.09; Cl103 9.57 3.14 17.83; Cl104 6.48 4.81 18.30", "the saddle": "Si74 7.38 1.83 14.80; O96 8.00 5.01 15.54; H97 6.14 2.34 16.85; O98 7.05 2.70 16.19; Ge101 6.62 4.47 16.50; Cl102 7.08 5.29 18.39; Cl103 4.92 2.84 17.71; Cl104 4.96 5.28 15.41", "the path's end": "Si74 7.35 1.87 14.82; O96 8.14 5.26 15.70; H97 4.48 1.33 15.55; O98 7.10 2.77 16.15; Ge101 6.71 4.45 16.28; Cl102 6.39 4.89 18.31; Cl103 3.37 1.84 15.98; Cl104 5.05 5.09 15.12"}, "notes_on_the_results": {"doubts": ["The path's start lies 0.40 eV above the surface before the step. No path up to it was converged, so a higher saddle may lie there."]}, "run_times": ["search for the lowest product with the learned potential PET-MAD and D3(BJ), 2 runs (104 to 106 atoms): 427 to 486 s each on 16 vCPUs (AMD EPYC, Intel Xeon).", "first guesses at the step's saddles with the learned potential PET-MAD and D3(BJ), 2 runs (104 to 106 atoms): 489 to 491 s each on 16 vCPUs (AMD EPYC).", "relaxations with a learned potential, and not DFT, 2 runs (102 to 104 atoms): 30 to 38 s each on one shared H100.", "checks of the proposed structures with the learned potential PET-MAD and D3(BJ), 3 runs (104 to 106 atoms): 37 to 89 s each on 8 vCPUs (AMD EPYC, Intel Xeon).", "r²SCAN+rVV10 relaxation in our DFT code, with the learned potential PET-MAD choosing the steps, 11 runs (101 to 104 atoms): 43 to 124 s each on 16 vCPUs (AMD EPYC, Intel Xeon).", "r²SCAN+rVV10 single point in our DFT code, with a search for lower electronic states, 14 runs (101 to 104 atoms): 40 to 162 s each on 16 vCPUs (AMD EPYC, Intel Xeon, Intel Xeon 6975P-C).", "r²SCAN+rVV10 relaxation of a molecule in our DFT code, with the learned potential PET-MAD choosing the steps, 2 runs (2 to 5 atoms): 19 to 35 s each on 8 vCPUs (AMD EPYC, Intel Xeon).", "r²SCAN+rVV10 single point of a molecule in our DFT code, with a search for lower electronic states, 2 runs (2 to 5 atoms): 12 to 19 s each on 8 vCPUs (AMD EPYC).", "search for the step's paths with the learned potential PET-MAD and D3(BJ) (104 atoms): 5,061 s on 16 vCPUs (AMD EPYC).", "searches for saddles and their ends with a learned potential, and not DFT, 3 runs (104 atoms): 38 to 90 s each on one shared H100.", "turning groups about their bonds, with no energies: 2 s on 4 vCPUs (AMD EPYC).", "r²SCAN+rVV10 search for saddles and their ends in our DFT code, with the learned potential PET-MAD choosing the steps (104 atoms): 2,305 s on 16 vCPUs (Intel Xeon).", "rev-vdW-DF2 single point in our DFT code, with a search for lower electronic states, 2 runs (102 to 104 atoms): 29 to 33 s each on 16 vCPUs (AMD EPYC).", "RPBE single point in our DFT code, with a search for lower electronic states, 2 runs (102 to 104 atoms): 33 to 62 s each on 16 vCPUs (Intel Xeon).", "HSE06-D3(BJ) single point in our DFT code, with a search for lower electronic states, 2 runs (102 to 104 atoms): 13 to 18 s each on one H100.", "ωB97M-V single point in our DFT code, with a search for lower electronic states, 2 runs (102 to 104 atoms): 31 to 35 s each on one H100.", "rev-vdW-DF2 single point of a molecule in our DFT code, with a search for lower electronic states (2 atoms): 20 s on 8 vCPUs (AMD EPYC).", "RPBE single point of a molecule in our DFT code, with a search for lower electronic states (2 atoms): 11 s on 8 vCPUs (AMD EPYC).", "HSE06-D3(BJ) single point of a molecule in our DFT code, with a search for lower electronic states (2 atoms): 16 s on 8 vCPUs (AMD EPYC).", "ωB97M-V single point of a molecule in our DFT code, with a search for lower electronic states (2 atoms): 46 s on 8 vCPUs (AMD EPYC).", "rev-vdW-DF2 single points on 3 structures in our DFT code, with a search for lower electronic states (104 atoms): 99 s on 16 vCPUs (AMD EPYC).", "RPBE single points on 3 structures in our DFT code, with a search for lower electronic states (104 atoms): 145 s on 16 vCPUs (Intel Xeon).", "HSE06-D3(BJ) single points on 3 structures in our DFT code, with a search for lower electronic states (104 atoms): 64 s on one H100.", "ωB97M-V single points on 3 structures in our DFT code, with a search for lower electronic states (104 atoms): 90 s on one H100.", "r²SCAN+rVV10 force constants by finite differences in our DFT code, 4 runs (102 to 104 atoms): 273 to 486 s each on 16 vCPUs (AMD EPYC, Intel Xeon).", "r²SCAN+rVV10 force constants by finite differences in our DFT code (2 atoms): 36 s on 8 vCPUs (AMD EPYC).", "single points of a molecule or a capped cluster in HSE06-D3(BJ), ωB97M-V, r²SCAN+rVV10, in a triple-zeta basis, in our DFT code, 5 runs (2 to 12 atoms): 38 to 124 s each on 8 vCPUs (Intel Xeon).", "CCSD(T) of a molecule or a capped cluster in a triple-zeta basis, with MP2 in a quadruple-zeta one, in our DFT code, 4 runs (10 to 12 atoms): 26 to 230 s each on 16 vCPUs (AMD EPYC, Intel Xeon).", "CCSD(T) of a molecule or a capped cluster in a triple-zeta basis, with MP2 in a quadruple-zeta one, in our DFT code (2 atoms): 65 s on 8 vCPUs (Intel Xeon)."]}